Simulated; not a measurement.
{"formula": "RbAgNpCl6", "space_group": "P-31c", "property": "orbital make-up of the electronic states", "method": {"name": "r²SCAN+U (U = 1 eV on Np), with Löwdin's projections of the states", "program": "dft", "known_error": "We haven't tested it with a U on an f shell, and without a U another choice of orbitals often changes a share by 10 to 60% of itself, and typically moves a centre by 0.1 eV, or by 0.3 for an early metal's d and 0.7 for a metal's p."}, "notes": ["The DFT code projects the states on free atoms' orbitals, made orthogonal by Löwdin's method, and our own script averages over energy, so counts and shares are approximate.", "A shell's centre is the mean energy of the middle 80% of its filled states, over all its element's atoms, and its marks are the means around their 10% and 90% points. Its count includes its share of the bonds, so a formally empty shell has one too.", "Energies are from the valence-band top, and states are counted down to −12 eV, or −17 for Rb 4p, Np 6d and Cl 3p. A shell may have gaps between its marks, so its centre is a mean and needn't be a level. Weight in a distant band can pull a mark far out, and the centre too.", "The U lowers the filled states of the shell that it acts on and raises the empty ones, so these figures depend on its size.", "In reality the 5f states of Np are much changed by spin–orbit coupling and by correlation, which are left out, so their figures are only a rough guide.", "The shares of the highest filled and the lowest empty state are means over any states that are degenerate with them. Those within 0.3 eV can differ, since a flatter band nearby can outweigh that state.", "The rest of the states lies in shells that aren't named, such as most elements' outer s, or in no orbital, as between the atoms. Most metals' empty p shells aren't projected on, so their neighbours' counts and shares take in part of that weight.", "The d shell of Np is wide enough to take in part of the neighbours' states, so its weight in the filled states can be too high.", "These states are calculated without spin–orbit coupling, which would split Rb 4p.", "The remaining notes are on the crystal's structure and ground state.", "The ground state's moments on neptunium are the spins alone, without the orbital moments that spin–orbit coupling brings. The real moments on neptunium, and their order, may be quite different, or they may vanish.", "r²SCAN+U can choose the wrong magnetic order, or give one to a crystal that really has none."], "caution": "The crystal's structure or ground state is in some doubt; see the notes after the results.", "values": {"filled_shells": {"Rb 4p": {"electrons_per_atom": 6.0, "centre_eV": -9.56, "lower_mark_eV": -9.6, "upper_mark_eV": -9.5}, "Ag 4d": {"electrons_per_atom": 9.9, "centre_eV": -1.45, "lower_mark_eV": -3.1, "upper_mark_eV": -0.1}, "Np 6d": {"electrons_per_atom": 2.1, "centre_eV": null, "lower_mark_eV": null, "upper_mark_eV": -2.3}, "Np 5f": {"electrons_per_atom": 3.8, "centre_eV": -1.51, "lower_mark_eV": -2.5, "upper_mark_eV": -0.9}, "Cl 3p": {"electrons_per_atom": 5.4, "centre_eV": -2.4, "lower_mark_eV": -3.4, "upper_mark_eV": -1.1}}, "shares_within_0.3_eV_of_the_valence_band_top_percent": {"Ag 4d": 52, "Cl 3p": 44, "Np 5f": 2, "Np 6d": 1, "the rest": 1}, "shares_within_0.3_eV_of_the_conduction_band_bottom_percent": {"Np 5f": 85, "Cl 3p": 13, "the rest": 2}, "shares_of_the_highest_filled_state_percent": {"Ag 4d": 47, "Cl 3p": 46, "Np 5f": 6, "the rest": 1}, "shares_of_the_lowest_empty_state_percent": {"Np 5f": 87, "Cl 3p": 11, "the rest": 3}, "other_spins_edge_below_the_valence_band_top_eV": 0.11, "other_spins_edge_above_the_conduction_band_bottom_eV": 0.68, "top_and_bottom_have_opposite_spins": false}, "structure": {"cell": {"a": 6.886, "c": 14.875}, "sites": [["Rb", "2b", 0, 0, 0], ["Ag", "2c", "1/3", "2/3", 0.25], ["Np", "2d", "2/3", "1/3", 0.25], ["Cl", "12i", 0.0156, 0.366, 0.647]], "relaxed_in": "r²SCAN+U (U = 1 eV on Np)", "starting_structure": "a calculated one from the Alexandria database"}, "ground_state": {"method": "r²SCAN+U", "program": "dft", "energy_above_hull_meV_per_atom": 8, "magnetic_order": "ferromagnetic", "kind_of_order_is_decided_in_this_method": false}, "notes_on_the_results": {"notes": ["Part of Np 6d lies far down, among the s bands, which pull its lower mark down to −14.6 eV, and can pull its centre too, which comes out at −5.23 eV, so neither is given as a value.", "The highest energy at which Rb 4p holds most of the states is −9.50 eV, and the next band begins 5.75 eV above that.", "The remaining notes are on the crystal's structure and ground state.", "The magnetic order is undecided, since the lowest states are too close to rank with confidence.", "The electrons with a U may settle in several states, and this is the lowest that a search found in this cell."]}, "run_times": {"this_property": ["r²SCAN+U single point with density of states (18 atoms, 75 k-points, 400-point k-mesh for the density of states, spin-polarised): 1.9 min on 16 vCPUs (Intel Xeon)."]}}